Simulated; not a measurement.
{"formula": "Ba2Pd4ZnSn3", "space_group": "P-4m2", "property": "electric field gradients and quadrupole couplings", "method": {"name": "r²SCAN", "program": "our DFT code", "known_error": "In our tests on 74 crystals, 83 quadrupole couplings of various elements lay typically 10% from the measured ones, and within 25% four times in five, though small ones can be far off."}, "notes": ["The gradients are for atoms at rest. Vzz is the tensor's principal value of largest size. A coupling is the size of eQVzz/h, for the isotope's tabulated quadrupole moment Q (Stone, IAEA, INDC(NDS)-0833, 2021). A site's number counts its element's sites in the structure's order.", "Spin–orbit coupling is left out, which can move the gradients at and beside Sn. In our tests it moved some heavy elements' by next to nothing, and Bi's in Bi₂Se₃ by over half."], "caution": "Some of these results are doubtful; see the notes after them.", "structure": {"cell": {"a": 4.729, "c": 10.634}, "sites": [["Ba", "2g", 0, 0.5, 0.2516], ["Pd", "1a", 0, 0, 0], ["Pd", "1b", 0.5, 0.5, 0], ["Pd", "2g", 0, 0.5, 0.6203], ["Zn", "1c", 0.5, 0.5, 0.5], ["Sn", "1d", 0, 0, 0.5], ["Sn", "2g", 0, 0.5, 0.879]], "relaxed_in": "r²SCAN", "starting_structure": "a calculated one from the Alexandria database"}, "values": {"sites": {"Ba": {"Vzz_1e21_V_per_m2": 2.66, "asymmetry": 0.82, "isotope": "137Ba", "quadrupole_coupling_size_MHz": 15.2, "highest_NQR_line_MHz": 8.4}, "Pd1": {"Vzz_1e21_V_per_m2": 4.78, "asymmetry": 0.0, "isotope": "105Pd", "quadrupole_coupling_size_MHz": 76.3, "highest_NQR_line_MHz": 22.9}, "Pd2": {"Vzz_1e21_V_per_m2": 4.68, "asymmetry": 0.0, "isotope": "105Pd", "quadrupole_coupling_size_MHz": 74.6, "highest_NQR_line_MHz": 22.4}, "Pd3": {"Vzz_1e21_V_per_m2": 6.16, "asymmetry": 0.26, "isotope": "105Pd", "quadrupole_coupling_size_MHz": 98.3, "highest_NQR_line_MHz": 29.1}, "Zn": {"Vzz_1e21_V_per_m2": 4.47, "asymmetry": 0.0, "Vzz_axis": "along c", "isotope": "67Zn", "quadrupole_coupling_size_MHz": 13.2, "highest_NQR_line_MHz": 3.96}, "Sn1": {"Vzz_1e21_V_per_m2": -7.4, "asymmetry": 0.0}, "Sn2": {"Vzz_1e21_V_per_m2": null}}}, "ground_state": {"method": "r²SCAN", "program": "our DFT code", "energy_above_hull_meV_per_atom": 46, "magnetic_order": "none"}, "notes_on_the_results": {"notes": ["In 10²¹ V/m², Vzz comes out as +0.33 (asymmetry 0.49) at Sn2. That isn't given as a value, since it changes much with the k-points.", "The gradient at Pd1, Pd2 and Pd3 is what is left of large parts that cancel. In our repeats of gradients over 0.3 × 10²¹ V/m² that passed our other checks, our DFT code's and VASP's sizes differed by over a quarter at 3 of 36 sites of Pd and 12 of 55 of Pt.", "At Ba, Pd1, Pd2, Pd3 and Sn1, a coarser mesh of k-points may change the gradient by up to a quarter, or by 0.04 × 10²¹ V/m² where it is small.", "Where the asymmetry is near 1, Vzz's sign and axis say little."]}, "run_times": {"this_property": ["Our DFT code, r²SCAN single point with electric field gradients (10 atoms, 1,620 k-points): 33 s on 16 vCPUs (AMD EPYC).", "Our DFT code, r²SCAN single point with electric field gradients (10 atoms, 768 k-points): 68 s on 4 vCPUs (AMD EPYC).", "Together these used 13 vCPU-minutes."]}}